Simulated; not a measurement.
{"material": "amorphous Lu₀.₈Hf₀.₂O₁.₆ on Ge", "family": "amorphous insulators on silicon, germanium and other cubic channels", "design": {"channel": "Ge", "host": "Lu", "guest": "Hf", "share": 0.2, "nitrogen": 0}, "what": "one cell of amorphous Lu₀.₈Hf₀.₂O₁.₆", "formula": "Hf8Lu32O64", "method": "Quenched from the melt with the learned potential PET-MAD, which also gave the vibrations, and relaxed with its cell in r²SCAN (our DFT code). The gap with vibrations is from one snapshot, so its difference from the gap at rest is noisy. A gap is at Γ. It passes over one filled level for every 20 anions, and up to as many empty ones that are spread over fewer than ten atoms. The optical permittivity is from r²SCAN in VASP.", "check_against_measurements": {"summary": "This method failed its check, against internal photoemission from one group on 12 channels and photoemission from seven groups on silicon. Between channels, a change in the insulator's conduction edge over the channel's valence edge was 0.68 eV off (root mean square), where 0.5 was allowed and predicting no change gives 0.70. A change of insulator was 0.69 eV off for electrons, against 0.64, and 0.87 for holes, against 0.92. Without silica, both were about twice as far off as predicting no change. Against internal photoemission, the conduction edges of insulators other than silica lay 0.5 eV too low on silicon, on average, and 0.5 eV too high on germanium. Barriers for holes were 0.7 eV too high on average, and Al₂O₃'s and HfO₂'s on silicon 0.9 to 2.3 eV too high. Nine of the alloy channels weren't compared, SiGe among them. The channel's gap, which the barrier for electrons subtracts, is unchecked, as are the density, the permittivity and the bonds.", "properties": {}}, "caveats": ["By our own rule, a cell is partly crystallised if its cations' strongest Bragg peak is over half a perfect crystal's. Glassy ones have 0.15 to 0.4 of it, and some lie between.", "The hybrid's gaps of these glasses can miss those of real films by about 2 eV either way. Silica's is 9.9 eV against a measured 8.9 (Afanas'ev and Stesmans, 2000)."], "quench_ps": 14.1, "partly_crystallised": false, "density_g_cm3": 9.232, "optical_permittivity_zz": 3.718, "gap_ev": {"r2scan": 3.929, "hse06": 5.096, "dielectric_dependent_pbe0": 6.006, "dielectric_dependent_pbe0_with_vibrations": 5.836}, "cations": {"Hf": {"anions_around": 6.125, "median_bond_angstrom": 2.088}, "Lu": {"anions_around": 6.312, "median_bond_angstrom": 2.229}}, "largest_force_left_ev_angstrom": 0.059, "structure_from_learned_potential": {"lattice_angstrom": [[11.291, 0.0, 0.0], [0.0, 11.291, 0.0], [0.0, 0.0, 11.291]], "sites_fractional": [["O", 0.3842, 0.151, 0.3383], ["Lu", 0.1022, 0.3357, 0.0896], ["Lu", 0.3786, 0.1343, 0.52], ["Lu", 0.0594, 0.5962, 0.6335], ["O", 0.5326, 0.037, 0.7225], ["O", 0.1391, 0.2337, 0.5403], ["O", 0.225, 0.9865, 0.9251], ["Lu", 0.8622, 0.2016, 0.7718], ["Hf", 0.0921, 0.0853, 0.6189], ["Lu", 0.5692, 0.8769, 0.1151], ["O", 0.9935, 0.4287, 0.249], ["O", 0.4349, 0.4963, 0.2852], ["Lu", 0.7572, 0.1718, 0.4723], ["Lu", 0.5953, 0.9472, 0.5517], ["O", 0.7235, 0.2694, 0.6379], ["O", 0.3277, 0.6218, 0.7403], ["O", 0.5484, 0.381, 0.8073], ["O", 0.4691, 0.2741, 0.133], ["Lu", 0.8889, 0.922, 0.6198], ["O", 0.8679, 0.5986, 0.6963], ["Lu", 0.914, 0.5622, 0.8931], ["Hf", 0.5582, 0.2223, 0.7127], ["O", 0.411, 0.9372, 0.506], ["O", 0.4494, 0.7296, 0.2895], ["O", 0.727, 0.7921, 0.2016], ["Lu", 0.8045, 0.3754, 0.2561], ["O", 0.2622, 0.7267, 0.9565], ["Lu", 0.3407, 0.7622, 0.5961], ["O", 0.9076, 0.1145, 0.613], ["Lu", 0.8181, 0.4321, 0.6051], ["O", 0.7301, 0.5483, 0.9396], ["O", 0.4078, 0.2993, 0.6281], ["Lu", 0.2181, 0.8514, 0.0902], ["O", 0.7157, 0.2015, 0.2793], ["O", 0.7485, 0.849, 0.9856], ["O", 0.2669, 0.7826, 0.4213], ["O", 0.3444, 0.8548, 0.7574], ["Lu", 0.0645, 0.0658, 0.2679], ["O", 0.1326, 0.2392, 0.2791], ["O", 0.0546, 0.5008, 0.012], ["O", 0.8566, 0.3843, 0.8091], ["Lu", 0.038, 0.6059, 0.1956], ["Lu", 0.7965, 0.837, 0.3658], ["O", 0.2189, 0.3319, 0.92], ["Lu", 0.5704, 0.6035, 0.3881], ["O", 0.898, 0.6653, 0.073], ["Hf", 0.0674, 0.3587, 0.4141], ["O", 0.0367, 0.8852, 0.0101], ["O", 0.0563, 0.9855, 0.4713], ["Hf", 0.0522, 0.0512, 0.9218], ["O", 0.063, 0.1787, 0.7881], ["O", 0.1842, 0.9263, 0.2717], ["Lu", 0.4418, 0.7168, 0.8762], ["O", 0.1486, 0.7695, 0.6116], ["O", 0.1613, 0.456, 0.7181], ["O", 0.973, 0.7841, 0.2668], ["O", 0.4169, 0.6045, 0.5123], ["O", 0.0635, 0.6565, 0.8192], ["O", 0.5298, 0.6959, 0.0543], ["Lu", 0.3992, 0.3351, 0.9729], ["O", 0.6404, 0.0549, 0.0768], ["O", 0.9924, 0.4492, 0.545], ["O", 0.8068, 0.3168, 0.0742], ["O", 0.0343, 0.9505, 0.75], ["O", 0.5015, 0.9128, 0.924], ["Lu", 0.2865, 0.5982, 0.3713], ["Lu", 0.8085, 0.1305, 0.0974], ["Lu", 0.7113, 0.6909, 0.645], ["Lu", 0.6748, 0.9828, 0.8715], ["O", 0.2645, 0.0797, 0.6772], ["O", 0.8701, 0.3133, 0.4244], ["Hf", 0.382, 0.8913, 0.3231], ["Lu", 0.7027, 0.3704, 0.9199], ["O", 0.5536, 0.9545, 0.3054], ["Hf", 0.087, 0.8026, 0.4165], ["O", 0.7687, 0.9842, 0.4758], ["Lu", 0.2296, 0.2864, 0.7347], ["O", 0.5565, 0.6688, 0.7356], ["O", 0.5701, 0.1401, 0.5254], ["O", 0.231, 0.4213, 0.4066], ["Hf", 0.8836, 0.8428, 0.0989], ["Lu", 0.3369, 0.328, 0.2742], ["O", 0.7019, 0.5309, 0.2591], ["Lu", 0.7029, 0.6327, 0.099], ["O", 0.2653, 0.4192, 0.1295], ["O", 0.218, 0.6726, 0.189], ["O", 0.0942, 0.6241, 0.4016], ["O", 0.7265, 0.8844, 0.7031], ["O", 0.6833, 0.1818, 0.8486], ["O", 0.4085, 0.1905, 0.846], ["Lu", 0.4694, 0.5094, 0.6713], ["O", 0.3832, 0.9218, 0.1447], ["O", 0.0428, 0.1438, 0.0748], ["O", 0.6534, 0.765, 0.4765], ["Lu", 0.1604, 0.8136, 0.8058], ["Lu", 0.5469, 0.1334, 0.2297], ["Hf", 0.3814, 0.0138, 0.8301], ["O", 0.6564, 0.5237, 0.5542], ["O", 0.9197, 0.7793, 0.5052], ["O", 0.3972, 0.5233, 0.9504], ["Lu", 0.3819, 0.5928, 0.1265], ["O", 0.8896, 0.9964, 0.2087], ["O", 0.8698, 0.066, 0.9168], ["Lu", 0.2079, 0.5362, 0.8849]]}, "structure_after_r2scan": {"lattice_angstrom": [[11.101, 0.053, 0.032], [0.053, 11.845, 0.165], [0.032, 0.165, 11.014]], "sites_fractional": [["O", 0.3733, 0.1594, 0.3383], ["Lu", 0.0706, 0.3294, 0.0638], ["Lu", 0.3973, 0.1257, 0.5214], ["Lu", 0.0586, 0.59, 0.6259], ["O", 0.5274, 0.0619, 0.6973], ["O", 0.1442, 0.2397, 0.5457], ["O", 0.232, 0.9936, 0.936], ["Lu", 0.8634, 0.2087, 0.7729], ["Hf", 0.0965, 0.0906, 0.6139], ["Lu", 0.576, 0.8865, 0.1127], ["O", 0.9889, 0.4234, 0.2481], ["O", 0.4228, 0.5066, 0.283], ["Lu", 0.7815, 0.1766, 0.4618], ["Lu", 0.6054, 0.9521, 0.5268], ["O", 0.717, 0.2648, 0.6342], ["O", 0.3442, 0.642, 0.7596], ["O", 0.55, 0.39, 0.8065], ["O", 0.4971, 0.2845, 0.1443], ["Lu", 0.897, 0.9312, 0.6146], ["O", 0.8682, 0.594, 0.6972], ["Lu", 0.913, 0.5555, 0.8934], ["Hf", 0.5545, 0.2378, 0.7247], ["O", 0.4117, 0.9292, 0.5036], ["O", 0.4654, 0.7319, 0.2827], ["O", 0.7305, 0.7908, 0.1941], ["Lu", 0.7989, 0.378, 0.2479], ["O", 0.2739, 0.7287, 0.9683], ["Lu", 0.3438, 0.7645, 0.5977], ["O", 0.91, 0.1183, 0.6134], ["Lu", 0.8033, 0.4331, 0.6111], ["O", 0.7303, 0.5331, 0.955], ["O", 0.4142, 0.2862, 0.6152], ["Lu", 0.2123, 0.8508, 0.093], ["O", 0.7364, 0.2028, 0.267], ["O", 0.7525, 0.8612, 0.9728], ["O", 0.2717, 0.7657, 0.4183], ["O", 0.3363, 0.8689, 0.7552], ["Lu", 0.0527, 0.0541, 0.2731], ["O", 0.9878, 0.1951, 0.3599], ["O", 0.0608, 0.5059, 0.0183], ["O", 0.8501, 0.3831, 0.8126], ["Lu", 0.034, 0.5979, 0.1969], ["Lu", 0.8056, 0.8409, 0.3572], ["O", 0.1988, 0.3463, 0.9039], ["Lu", 0.5701, 0.6094, 0.3896], ["O", 0.898, 0.6678, 0.0626], ["Hf", 0.0411, 0.3476, 0.4235], ["O", 0.0402, 0.8792, 0.9923], ["O", 0.0639, 0.9741, 0.4808], ["Hf", 0.057, 0.0498, 0.918], ["O", 0.067, 0.1777, 0.7884], ["O", 0.1833, 0.9155, 0.2783], ["Lu", 0.4512, 0.7548, 0.8712], ["O", 0.1491, 0.7642, 0.6138], ["O", 0.2051, 0.4749, 0.6935], ["O", 0.9777, 0.7747, 0.2642], ["O", 0.4158, 0.6041, 0.5189], ["O", 0.0679, 0.6486, 0.8175], ["O", 0.5357, 0.7098, 0.0413], ["Lu", 0.3732, 0.3167, 0.9965], ["O", 0.6456, 0.0555, 0.0855], ["O", 0.9931, 0.428, 0.5727], ["O", 0.8431, 0.3089, 0.0653], ["O", 0.0457, 0.9561, 0.7483], ["O", 0.5074, 0.9317, 0.9129], ["Lu", 0.2741, 0.5797, 0.3866], ["Lu", 0.8175, 0.1278, 0.1017], ["Lu", 0.7271, 0.705, 0.6367], ["Lu", 0.6817, 0.9952, 0.8612], ["O", 0.2695, 0.0844, 0.6736], ["O", 0.8325, 0.355, 0.434], ["Hf", 0.3841, 0.8776, 0.322], ["Lu", 0.6981, 0.3646, 0.9376], ["O", 0.5538, 0.951, 0.3044], ["Hf", 0.0915, 0.7986, 0.4209], ["O", 0.787, 0.9885, 0.4591], ["Lu", 0.232, 0.2999, 0.7158], ["O", 0.5702, 0.6886, 0.7387], ["O", 0.5869, 0.129, 0.4634], ["O", 0.2054, 0.4102, 0.3802], ["Hf", 0.886, 0.8377, 0.0868], ["Lu", 0.3524, 0.3313, 0.2804], ["O", 0.6949, 0.5312, 0.2546], ["Lu", 0.7019, 0.6368, 0.099], ["O", 0.2386, 0.3032, 0.1403], ["O", 0.2132, 0.6599, 0.2005], ["O", 0.0841, 0.623, 0.4238], ["O", 0.7258, 0.896, 0.6924], ["O", 0.6818, 0.1892, 0.8597], ["O", 0.4045, 0.1945, 0.8527], ["Lu", 0.4856, 0.5348, 0.6875], ["O", 0.3825, 0.9077, 0.1403], ["O", 0.0402, 0.1327, 0.0804], ["O", 0.6563, 0.77, 0.4661], ["Lu", 0.1539, 0.8077, 0.8086], ["Lu", 0.5579, 0.1331, 0.2519], ["Hf", 0.3761, 0.0252, 0.821], ["O", 0.6532, 0.5426, 0.5642], ["O", 0.9151, 0.7825, 0.5135], ["O", 0.3768, 0.4959, 0.9922], ["Lu", 0.3876, 0.6191, 0.1257], ["O", 0.8918, 0.9781, 0.2034], ["O", 0.8716, 0.0676, 0.9106], ["Lu", 0.219, 0.5381, 0.8805]]}, "run_times": ["r²SCAN and HSE06 on the channel's crystal in our DFT code (8 atoms): 44 s on 16 vCPUs (Intel Xeon).", "melt, quench and vibrations of the glass with PET-MAD, 6 runs (104 atoms): 2,492 to 2,646 s each on 4 vCPUs (AMD EPYC).", "r²SCAN relaxation of the glass in our DFT code, 6 runs (104 atoms): 141 to 782 s each on 16 vCPUs (AMD EPYC, Intel Xeon).", "levels of the glass in our DFT code, once with HSE06 and twice with dielectric-dependent PBE0, 6 runs (104 atoms): 577 to 1,160 s each on 16 vCPUs (AMD EPYC, Intel Xeon).", "melt and quench of the insulator on the channel with PET-MAD, 10 runs (221 atoms): 728 to 1,458 s each on 16 vCPUs (AMD EPYC, Intel Xeon).", "r²SCAN relaxation of the stack in our DFT code, 10 runs (221 atoms): 308 to 902 s each on 16 vCPUs (AMD EPYC, Intel Xeon)."]}